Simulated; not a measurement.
{"formula": "TlCuZrTe2S", "space_group": "Cmcm", "property": "relaxed structure and formation energy", "method": {"name": "r²SCAN+rVV10", "program": "our DFT code"}, "notes": ["A learned potential took the relaxation's first steps, and DFT finished it. No distortion of lower symmetry was looked for, except any that an order of spins or orbitals brings, so the crystal may be unstable against one.", "The values with spin–orbit coupling rest on a further run, with no atom moved. All the others leave it out. In our tests on six compounds, our DFT code and VASP differed by 0.01 eV per atom on average in the coupling's effect on the formation energy.", "The hull is built from a list of measured and predicted phases of these elements, in the same method. Most of those were relaxed by a learned potential and then loosely by DFT, which in a few left the potential's cell as it was.", "In our tests the cohesive energies of 22 transition metals missed by 0.4 eV per atom on average, and a compound carries its elements' errors in proportion.", "Without spin–orbit coupling, which lowers free atoms of Tl, Pb, Bi and Po, the cohesive energy is too high.", "Our list of phases has no other structure of this formula, so none was compared.", "r²SCAN+rVV10 puts Cu's and Ag's filled d levels too high, so such a compound's gap is typically 0.6 to 1.1 eV too narrow, and can close."], "caution": "Some of these results are doubtful; see the notes after them.", "values": {"formation_energy_eV_per_atom": -0.842, "energy_above_hull_meV_per_atom": 5, "cohesive_energy_eV_per_atom": 4.27, "band_gap_eV": 0.0, "states_at_fermi_level_per_eV_per_atom": 0.015, "unenhanced_sommerfeld_coefficient_mJ_per_K2_per_mol_of_atoms": 0.04, "density_g_per_cm3": 7.12, "volume_Å3_per_atom": 25.12, "magnetic_order": "none", "formation_energy_with_spin_orbit_eV_per_atom": -0.814, "band_gap_with_spin_orbit_eV": 0.0, "states_at_fermi_level_with_spin_orbit_per_eV_per_atom": 0.02, "dimensions_of_bonding": 3, "is_polar": false, "nearest_neighbours_Å": {"Cu–S": 2.32, "Cu–Te": 2.59, "Zr–S": 2.65, "Tl–S": 3.28}, "neighbours": {"Tl": "2 S at 3.28 Å and 6 Te (2 at 3.34 and 4 at 3.50 Å)", "Cu": "2 S at 2.32 Å (117° apart), 2 Te at 2.59 Å and 4 Zr at 3.23 Å [CuS₂Te₂ tetrahedron, angles 101 to 117°]", "Zr": "2 S at 2.65 Å, 4 Te at 2.91 Å and 4 Cu at 3.23 Å [ZrS₂Te₄ octahedron, angles 86 to 94°]", "Te": "1 Cu at 2.59 Å, 2 Zr at 2.91 Å and 3 Tl (1 at 3.34 and 2 at 3.50 Å)", "S": "2 Cu at 2.32 Å (117° apart), 2 Zr at 2.65 Å and 2 Tl at 3.28 Å"}, "shortest_distances_of_other_pairs_Å": {"Tl–Cu": 3.83, "Tl–Tl": 3.95, "Cu–Cu": 3.95, "Zr–Zr": 3.95}, "lowest_mixture_of_other_formulas": [{"formula": "TlCuZrTe3", "space_group": "Cmcm", "share_of_atoms": 0.667, "formation_energy_eV_per_atom": -0.678, "structure_is_from": "our own calculations"}, {"formula": "TlCuZrS3", "space_group": "Cmcm", "share_of_atoms": 0.333, "formation_energy_eV_per_atom": -1.185, "structure_is_from": "the Materials Project"}], "energy_above_that_mixture_meV_per_atom": 5}, "structure": {"cell": {"a": 3.95, "b": 15.126, "c": 10.092}, "sites": [["Tl", "4c", 0, 0.2745, 0.25], ["Cu", "4c", 0, 0.5275, 0.25], ["Zr", "4a", 0, 0, 0], ["Te", "8f", 0, 0.3635, 0.5527], ["S", "4c", 0, 0.9474, 0.25]], "relaxed_in": "r²SCAN+rVV10", "before_relaxation": {"source": "a calculated one from the Open Quantum Materials Database", "space_group": "Cmcm", "cell": {"a": 3.947, "b": 15.467, "c": 10.134}, "sites": [["Tl", "4c", 0, 0.2705, 0.25], ["Cu", "4c", 0, 0.528, 0.25], ["Zr", "4a", 0, 0, 0], ["Te", "8f", 0, 0.364, 0.5507], ["S", "4c", 0, 0.9482, 0.25]]}}, "notes_on_the_results": {"notes": ["The states at the Fermi level are averaged over about 0.1 eV. The mesh of k-points doesn't resolve so few, so they and the Sommerfeld coefficient are only rough.", "Through its 6 Te and 2 S, Tl shares faces with 2 Tl, edges with 4 Tl, 3 Cu and 6 Zr, and corners with 4 Cu and 4 Zr. Through its 2 Te and 2 S, Cu shares edges with 3 Tl and 4 Zr, and corners with 4 Tl and 2 Cu (Cu–S–Cu 117°). Through its 4 Te and 2 S, Zr shares edges with 6 Tl, 4 Cu and 2 Zr, and corners with 4 Tl and 2 Zr (Zr–S–Zr 145°).", "The formation energy is relative to hcp Tl, fcc Cu, ω-Zr (lower in r²SCAN+rVV10 than its usual form), trigonal Te and orthorhombic S₈.", "No lower state came from starting with parallel spins.", "Any gap is under 0.05 eV, as the valence and conduction bands touch or nearly do. They are at most 0.01 eV apart.", "With spin–orbit coupling it has no gap, as the valence and conduction bands touch. Without it there is none, as they touch."], "on_the_method": {"known_error": "On compounds with a large volume per atom in our tests, it missed measured formation enthalpies by 0.06 eV per atom and volumes by 1.7% on average. Its competing phases and elements may have used any of our builds. Put on one zero, their energies agreed within 0.13 meV per atom in nine of ten, but about one magnetic run in fifty ended in another state."}}, "run_times": {"relaxation_and_ground_state": ["The learned potential PET-MAD, first guess at the structure, which DFT may not use (12 atoms): 10 s on 4 vCPUs (Intel Xeon).", "Our DFT code, r²SCAN+rVV10 single point, 2 runs (12 atoms): 20 s (120 k-points, light settings) and 34 s (48 k-points, spin-polarised) on 4 vCPUs (Intel Xeon).", "Our DFT code, r²SCAN+rVV10 single point, 2 runs (12 atoms, 120 k-points, spin-polarised, light settings): 10 to 12 s each on 16 vCPUs (Intel Xeon).", "Our DFT code, r²SCAN+rVV10 relaxation, 2 runs (12 atoms): 20 s (120 k-points, 8 steps) and 38 s (375 k-points, 3 steps) on 16 vCPUs (Intel Xeon).", "Our DFT code, r²SCAN+rVV10 single point with band energies, 4 runs (12 atoms, 144 k-points): from 13 s (bands at 15 k-points) to 41 s (bands at 160 k-points) on 16 vCPUs (Intel Xeon), summing to 1.7 min.", "Our DFT code, r²SCAN+rVV10 single point with density of states (12 atoms, 81 k-points, 648-point k-mesh for the density of states): 30 s on 16 vCPUs (Intel Xeon).", "Our DFT code, r²SCAN+rVV10+SOC single point with density of states (12 atoms, 81 k-points, 648-point k-mesh for the density of states): 5.1 min on 16 vCPUs (Intel Xeon).", "Our DFT code, r²SCAN+rVV10+SOC single point with band energies, 2 runs (12 atoms, 81 k-points): 19 s (bands at 11 k-points) and 37 s (with a search for the band edges over many further k-points) on 16 vCPUs (Intel Xeon).", "Together these used 2.6 vCPU-hours."]}}